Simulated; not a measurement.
{"formula": "Sn4PoSe3", "space_group": "Pm", "property": "electric field gradients and quadrupole couplings", "method": {"name": "r²SCAN+rVV10", "program": "dft", "known_error": "In our tests on 74 crystals, 83 quadrupole couplings of various elements lay typically 10% from the measured ones, and within 25% four times in five, though small ones can be far off."}, "notes": ["The gradients are for atoms at rest. Vzz is the tensor's principal value of largest size. A site's number counts its element's sites in the structure's order.", "Spin–orbit coupling is left out, which can move the gradients at and beside Sn and Po. In our tests it moved some heavy elements' by next to nothing, and Bi's in Bi₂Se₃ by over half.", "We haven't compared a gradient at Po with measurement, so the known error doesn't cover it.", "The remaining notes are on the crystal's structure and ground state.", "Nearly all the compounds of Po from which the hull is built are copies of like elements' compounds, so a missing competing phase is likelier than usual.", "The ground state's two gaps alone don't show whether spin–orbit coupling has inverted the bands.", "Without spin–orbit coupling, the gap in r²SCAN+rVV10 of a compound of Pb, Bi or Po can be far wider than the real one, as it is in PbTe and Bi₂Te₃.", "With spin–orbit coupling a gap in r²SCAN+rVV10 is usually too narrow, unless the bands are inverted, so it needn't be nearer the real one than the gap without."], "caution": "Some of these results are doubtful; see the notes after them.", "values": {"sites": {"Sn1": {"Vzz_1e21_V_per_m2": -10.4, "asymmetry": 0.27}, "Sn2": {"Vzz_1e21_V_per_m2": -10.4, "asymmetry": 0.14}, "Sn3": {"Vzz_1e21_V_per_m2": 7.15, "asymmetry": 0.96}, "Sn4": {"Vzz_1e21_V_per_m2": -12.9, "asymmetry": 0.17}, "Po": {"Vzz_1e21_V_per_m2": 24.6, "asymmetry": 0.73, "Vzz_axis": "at 45° to its shortest bond (to Sn)"}, "Se1": {"Vzz_1e21_V_per_m2": -7.85, "asymmetry": 0.13}, "Se2": {"Vzz_1e21_V_per_m2": -7.86, "asymmetry": 0.2}, "Se3": {"Vzz_1e21_V_per_m2": -10.1, "asymmetry": 0.07}}}, "structure": {"cell": {"a": 4.763, "b": 4.213, "c": 11.677, "beta": 89.95}, "sites": [["Sn", "1a", 0, 0, 0], ["Sn", "1a", 0.2323, 0, 0.5254], ["Sn", "1b", 0.4198, 0.5, 0.2718], ["Sn", "1b", 0.7381, 0.5, 0.7837], ["Po", "1a", 0.8671, 0, 0.2576], ["Se", "1a", 0.361, 0, 0.7563], ["Se", "1b", 0.3706, 0.5, 0.0377], ["Se", "1b", 0.855, 0.5, 0.5541]], "relaxed_in": "r²SCAN+rVV10", "starting_structure": "a guess, made by putting other elements into another crystal's structure, with its cell estimated from like compounds, by learned potentials and a fit to DFT's volumes"}, "ground_state": {"method": "r²SCAN+rVV10", "program": "dft", "energy_above_hull_meV_per_atom": 27, "magnetic_order": "none"}, "notes_on_the_results": {"notes": ["By Löwdin's projections, Po's p orbital along the axis of Vzz holds 1.32 electrons, and the two across it 1.42 each on average. These counts move charge from anions to cations, so they compare only between sites with like neighbours, and to about 0.03 electron. In our tests an imbalance of under 0.2 electron followed the gradient poorly.", "Where the asymmetry is near 1, Vzz's sign and axis say little."]}, "run_times": {"this_property": ["r²SCAN+rVV10 single point with electric field gradients (8 atoms, 160 k-points): 86 s on 4 vCPUs (Intel Xeon).", "r²SCAN+rVV10 single point (8 atoms, 160 k-points): 1.8 min on 4 vCPUs (Intel Xeon).", "Together these used 13 vCPU-minutes."]}}